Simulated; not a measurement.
{"material": "amorphous Nb₂Zr₂O₉ on monolayer WSe₂", "family": "amorphous insulators on monolayer channels", "design": {"channel": "WSe2", "host": "Zr", "guest": "Nb", "share": 0.5, "nitrogen": 0}, "what": "one periodic stack of amorphous Nb₂Zr₂O₉ and monolayer WSe₂, with two interfaces", "formula": "Nb18W12Zr18H8O85Se24", "method": "A stack is periodic, with one perfect trigonal prismatic sheet of 12 formula units between the two faces of a film of the insulator. The film was melted and quenched alone by the learned potential PET-MAD, with every mass set to 25 u, and four hydrogens on each face, which extra anions balance (two H₂O in an oxide). Restraints kept it within 21 Å, the anions apart, and each hydrogen on an anion near its face. That potential, with D3's dispersion, laid the sheet on the film and set the stack's height. Then r²SCAN+rVV10 relaxed its atoms for up to about eight steps at Γ, and r²SCAN at one other k-point lined up the sheet and the film's middle by the potentials at their atoms. The insulator's edges are medians over 6 cells of the glass alone, which PET-MAD quenched and r²SCAN relaxed. They are from PBE0 with 1/ε∞ of exact exchange, in one snapshot of PET-MAD's zero-point and 300 K vibrations. The sheet is cut from the 2H crystal, as r²SCAN+rVV10 relaxes that. Its edges are the free sheet's in HSE06, each moved as spin–orbit coupling moves r²SCAN's. The code is our DFT code, but for the crystal, the spin–orbit shifts and the glass's ε∞, which are VASP's.", "check_against_measurements": {"summary": "This method failed its check, against 20 barriers for holes by photoemission on MoS₂ and WS₂ of one or more layers. A change of insulator was 1.31 eV off (root mean square), where 0.5 was allowed and predicting no change gives 1.28. The values were 1.0 eV off, and the worst, one each of TiO₂ and ZnO, 2.5 eV. Three changes of channel on silica were 0.95 eV off, against 0.57. Six conduction edges by internal photoemission were from 0.4 eV too low to 1.4 eV too high. These figures are from before hydrogen was tethered to the anions in the melt. The channel's gap, which the barrier for electrons subtracts, is unchecked, as are the density, the permittivity and the bonds.", "properties": {}}, "caveats": ["The barriers rest on the dipoles of the film's faces, which the potential and the assumed amount of hydrogen set, and the standard errors leave that out. The potential feels no long-range field, and nothing keeps a film unpolarised. So a stack's barriers are for the film's middle, between faces whose own can differ by 2 eV. An insulator that is grown on a sheet may meet it quite differently, and its screening of the sheet's gap isn't included.", "A stack has a gap if r²SCAN gives it over 0.3 eV at its one k-point. The others are averaged in, and the mean is unsound if they are the majority.", "By our own rule, a cell is partly crystallised if its cations' strongest Bragg peak is over half a perfect crystal's. Glassy ones have 0.15 to 0.4 of it, and some lie between.", "The hybrid's gaps of these glasses can miss those of real films by about 2 eV either way. Silica's is 9.9 eV against a measured 8.9 (Afanas'ev and Stesmans, 2000).", "The quick quench leaves defects in some films, such as molecules of water, or silicon with under four anions."], "this_stack": {"electron_barrier_ev": 0.112, "hole_barrier_ev": 3.469, "r2scan_gap_at_one_k_point_ev": 1.457}, "mean_of_all_stacks": {"electron_barrier_ev": 0.132, "hole_barrier_ev": 3.449, "percent_with_a_gap": 100.0}, "partly_crystallised": false, "strongest_bragg_peak_of_the_cations": 0.321, "closest_pair_across_without_hydrogen": {"atoms": "Se–O", "angstrom": 2.87}, "hydrogens_on_no_anion": 0, "oxygens_with_two_or_more_hydrogens": 0, "quench_ps": 14.4, "structure_from_learned_potential": {"lattice_angstrom": [[11.424, 0.0, 0.0], [-5.712, 9.894, 0.0], [0.0, 0.0, 23.668]], "sites_fractional": [["W", 0.1992, 0.6913, 0.0629], ["Se", 0.8635, 0.3546, 0.9944], ["Se", 0.8656, 0.3566, 0.1343], ["W", 0.3647, 0.0232, 0.0636], ["Se", 0.0316, 0.6914, 0.9947], ["Se", 0.0319, 0.6889, 0.1338], ["W", 0.1974, 0.1886, 0.0636], ["Se", 0.8649, 0.8565, 0.9939], ["Se", 0.8639, 0.8556, 0.1349], ["W", 0.366, 0.5229, 0.0619], ["Se", 0.0304, 0.188, 0.9934], ["Se", 0.0317, 0.1901, 0.1343], ["W", 0.5319, 0.8568, 0.0634], ["Se", 0.1969, 0.5225, 0.9924], ["Se", 0.2006, 0.5243, 0.1308], ["W", 0.5309, 0.3554, 0.0635], ["Se", 0.1971, 0.0219, 0.9934], ["Se", 0.1984, 0.0233, 0.1345], ["W", 0.6983, 0.69, 0.0639], ["Se", 0.3643, 0.3541, 0.9926], ["Se", 0.3643, 0.3567, 0.1332], ["W", 0.8644, 0.0222, 0.0644], ["Se", 0.5331, 0.6909, 0.9927], ["Se", 0.53, 0.6888, 0.1333], ["W", 0.697, 0.1886, 0.0644], ["Se", 0.3655, 0.8573, 0.9927], ["Se", 0.3649, 0.8563, 0.1335], ["W", 0.8642, 0.5226, 0.0642], ["Se", 0.5313, 0.1888, 0.9931], ["Se", 0.5304, 0.1896, 0.1343], ["W", 0.031, 0.8569, 0.0646], ["Se", 0.6982, 0.5231, 0.9937], ["Se", 0.6974, 0.5223, 0.1342], ["W", 0.0309, 0.355, 0.0634], ["Se", 0.699, 0.0234, 0.9936], ["Se", 0.6974, 0.0221, 0.1348], ["O", 0.2234, 0.193, 0.7153], ["O", 0.9485, 0.5191, 0.4892], ["O", 0.679, 0.8355, 0.364], ["Zr", 0.0517, 0.2117, 0.4033], ["O", 0.472, 0.1198, 0.7861], ["Nb", 0.4886, 0.6462, 0.725], ["O", 0.1932, 0.9828, 0.6719], ["Nb", 0.8684, 0.8599, 0.3309], ["O", 0.1194, 0.4669, 0.2428], ["O", 0.5964, 0.7056, 0.6614], ["O", 0.0316, 0.6479, 0.3996], ["Nb", 0.3261, 0.136, 0.4516], ["O", 0.7307, 0.6646, 0.2962], ["O", 0.0371, 0.4957, 0.7988], ["O", 0.4929, 0.058, 0.5609], ["Zr", 0.119, 0.5373, 0.4382], ["Zr", 0.8198, 0.8214, 0.6326], ["Nb", 0.628, 0.2339, 0.7417], ["Zr", 0.6947, 0.0084, 0.3269], ["Nb", 0.0598, 0.8057, 0.7004], ["O", 0.3726, 0.5131, 0.599], ["O", 0.3971, 0.7769, 0.607], ["Zr", 0.3708, 0.8708, 0.5266], ["Zr", 0.5262, 0.7025, 0.5734], ["O", 0.5196, 0.8272, 0.5114], ["Zr", 0.8736, 0.3581, 0.6123], ["Zr", 0.0535, 0.6761, 0.5561], ["O", 0.4198, 0.2865, 0.4931], ["O", 0.4392, 0.133, 0.3808], ["O", 0.0157, 0.2366, 0.7564], ["O", 0.1986, 0.2476, 0.5793], ["Nb", 0.5241, 0.1845, 0.6143], ["O", 0.949, 0.4188, 0.6886], ["O", 0.7376, 0.8459, 0.4727], ["O", 0.2972, 0.6205, 0.7219], ["O", 0.0882, 0.2602, 0.3171], ["O", 0.4228, 0.463, 0.7165], ["O", 0.4923, 0.387, 0.3899], ["O", 0.8531, 0.7446, 0.4049], ["O", 0.8284, 0.9667, 0.2832], ["O", 0.7982, 0.151, 0.6295], ["O", 0.2238, 0.4521, 0.4988], ["O", 0.8572, 0.9321, 0.8439], ["O", 0.5371, 0.3936, 0.6094], ["Nb", 0.8616, 0.5911, 0.4382], ["O", 0.7153, 0.1358, 0.7478], ["Nb", 0.7744, 0.1721, 0.444], ["O", 0.2128, 0.8727, 0.5692], ["O", 0.5031, 0.0328, 0.6693], ["O", 0.5764, 0.3703, 0.2919], ["O", 0.7773, 0.6307, 0.8346], ["Nb", 0.8638, 0.079, 0.56], ["O", 0.7391, 0.394, 0.7834], ["O", 0.1477, 0.5637, 0.346], ["O", 0.7601, 0.4716, 0.3787], ["O", 0.9852, 0.998, 0.3859], ["O", 0.0825, 0.5096, 0.5883], ["O", 0.994, 0.0575, 0.6398], ["O", 0.3752, 0.4909, 0.2866], ["O", 0.6822, 0.2582, 0.4354], ["Nb", 0.3064, 0.0794, 0.7485], ["O", 0.9984, 0.815, 0.619], ["Zr", 0.3433, 0.8155, 0.6837], ["Nb", 0.5699, 0.7735, 0.4369], ["O", 0.8546, 0.7357, 0.7025], ["O", 0.6891, 0.2963, 0.6667], ["O", 0.2558, 0.1115, 0.8214], ["O", 0.9784, 0.2715, 0.5651], ["O", 0.2022, 0.6881, 0.5004], ["Zr", 0.1049, 0.4366, 0.7255], ["O", 0.4953, 0.6046, 0.3922], ["Zr", 0.1444, 0.0143, 0.5856], ["Nb", 0.0295, 0.1045, 0.7171], ["O", 0.813, 0.9448, 0.7168], ["Zr", 0.8267, 0.8005, 0.7838], ["O", 0.9979, 0.8301, 0.2995], ["Zr", 0.3475, 0.33, 0.6487], ["Zr", 0.0749, 0.6996, 0.3132], ["O", 0.3894, 0.7685, 0.4146], ["O", 0.4545, 0.2269, 0.6995], ["Zr", 0.6778, 0.0005, 0.6849], ["O", 0.617, 0.9969, 0.4133], ["O", 0.1703, 0.3645, 0.6632], ["Nb", 0.6937, 0.4895, 0.5641], ["O", 0.6952, 0.5076, 0.4869], ["Zr", 0.3852, 0.4373, 0.446], ["O", 0.865, 0.5446, 0.5977], ["O", 0.7356, 0.0991, 0.5178], ["O", 0.1615, 0.0264, 0.4952], ["O", 0.9102, 0.5282, 0.8903], ["O", 0.2219, 0.4265, 0.3976], ["O", 0.4932, 0.9273, 0.3124], ["Zr", 0.9377, 0.905, 0.4671], ["Nb", 0.197, 0.4421, 0.3093], ["O", 0.7097, 0.9131, 0.6023], ["O", 0.852, 0.136, 0.3753], ["Nb", 0.1783, 0.4066, 0.5749], ["O", 0.3446, 0.1555, 0.603], ["Zr", 0.5417, 0.5154, 0.3247], ["O", 0.9011, 0.5707, 0.2721], ["O", 0.6808, 0.1966, 0.3203], ["O", 0.9898, 0.7146, 0.7787], ["O", 0.7022, 0.6662, 0.5782], ["O", 0.5008, 0.6076, 0.4945], ["O", 0.6875, 0.3096, 0.5649], ["O", 0.9289, 0.944, 0.5546], ["O", 0.9705, 0.3317, 0.4371], ["O", 0.234, 0.2134, 0.4155], ["Nb", 0.6113, 0.2918, 0.3551], ["O", 0.5114, 0.8418, 0.7231], ["Nb", 0.4024, 0.9255, 0.3801], ["O", 0.2528, 0.8884, 0.7464], ["O", 0.3587, 0.977, 0.4596], ["O", 0.2377, 0.8689, 0.3509], ["O", 0.2022, 0.7299, 0.2482], ["O", 0.6157, 0.6997, 0.7818], ["O", 0.9568, 0.7452, 0.5013], ["O", 0.9529, 0.1058, 0.4793], ["O", 0.0347, 0.9596, 0.756], ["Nb", 0.9073, 0.5398, 0.8106], ["O", 0.1282, 0.7037, 0.6698], ["H", 0.7871, 0.6248, 0.283], ["H", 0.8577, 0.4739, 0.2697], ["H", 0.2974, 0.7891, 0.2555], ["H", 0.1476, 0.563, 0.2356], ["H", 0.8677, 0.0195, 0.8461], ["H", 0.6816, 0.576, 0.8409], ["H", 0.1621, 0.0797, 0.828], ["H", 0.8514, 0.5527, 0.91]]}, "structure_after_r2scan": {"lattice_angstrom": [[11.424, 0.0, 0.0], [-5.712, 9.894, 0.0], [0.0, 0.0, 23.668]], "sites_fractional": [["W", 0.2437, 0.7181, 0.0669], ["Se", 0.91, 0.3814, 0.998], ["Se", 0.9098, 0.3836, 0.1383], ["W", 0.4104, 0.0507, 0.0678], ["Se", 0.0768, 0.7182, 0.9968], ["Se", 0.0759, 0.7163, 0.1375], ["W", 0.2433, 0.2171, 0.068], ["Se", 0.9105, 0.8848, 0.9972], ["Se", 0.9102, 0.8835, 0.1391], ["W", 0.412, 0.5507, 0.0667], ["Se", 0.0765, 0.2165, 0.9976], ["Se", 0.0773, 0.2178, 0.1391], ["W", 0.5764, 0.8835, 0.0677], ["Se", 0.2434, 0.5501, 0.9966], ["Se", 0.2475, 0.5528, 0.1362], ["W", 0.5757, 0.3823, 0.0678], ["Se", 0.2432, 0.0505, 0.9974], ["Se", 0.2432, 0.05, 0.1386], ["W", 0.744, 0.7186, 0.0678], ["Se", 0.4096, 0.3822, 0.9968], ["Se", 0.4104, 0.3844, 0.1383], ["W", 0.9105, 0.0504, 0.0685], ["Se", 0.5781, 0.7184, 0.9966], ["Se", 0.5767, 0.7168, 0.1382], ["W", 0.7425, 0.2165, 0.0682], ["Se", 0.4107, 0.8848, 0.9968], ["Se", 0.4094, 0.8834, 0.1381], ["W", 0.9102, 0.55, 0.0673], ["Se", 0.5769, 0.2166, 0.9971], ["Se", 0.5762, 0.217, 0.139], ["W", 0.0761, 0.8837, 0.0678], ["Se", 0.7422, 0.5506, 0.9978], ["Se", 0.7433, 0.5502, 0.1379], ["W", 0.0773, 0.3835, 0.068], ["Se", 0.7439, 0.0505, 0.9977], ["Se", 0.7425, 0.0498, 0.1388], ["O", 0.2063, 0.1815, 0.7099], ["O", 0.9327, 0.5097, 0.4878], ["O", 0.6643, 0.8287, 0.3628], ["Zr", 0.0367, 0.2026, 0.4012], ["O", 0.4561, 0.1083, 0.7831], ["Nb", 0.4789, 0.6391, 0.7242], ["O", 0.1797, 0.971, 0.6697], ["Nb", 0.8561, 0.8512, 0.3291], ["O", 0.1071, 0.4662, 0.2419], ["O", 0.5857, 0.6999, 0.6599], ["O", 0.0152, 0.637, 0.398], ["Nb", 0.3116, 0.1285, 0.4504], ["O", 0.7205, 0.6578, 0.2952], ["O", 0.0233, 0.4875, 0.7963], ["O", 0.4806, 0.0465, 0.5619], ["Zr", 0.1042, 0.5279, 0.4369], ["Zr", 0.8064, 0.8135, 0.6316], ["Nb", 0.6135, 0.2247, 0.7412], ["Zr", 0.6811, 0.0002, 0.3243], ["Nb", 0.0453, 0.7944, 0.6989], ["O", 0.3611, 0.5055, 0.596], ["O", 0.383, 0.7682, 0.6069], ["Zr", 0.3566, 0.8615, 0.5254], ["Zr", 0.5128, 0.6941, 0.5719], ["O", 0.5065, 0.8192, 0.511], ["Zr", 0.8583, 0.3486, 0.6104], ["Zr", 0.0382, 0.6681, 0.5541], ["O", 0.406, 0.2801, 0.4913], ["O", 0.4251, 0.1253, 0.3793], ["O", 0.0086, 0.23, 0.754], ["O", 0.1846, 0.2391, 0.5781], ["Nb", 0.5103, 0.1756, 0.6135], ["O", 0.9357, 0.4057, 0.6863], ["O", 0.724, 0.8416, 0.4717], ["O", 0.2867, 0.6141, 0.7222], ["O", 0.0695, 0.2532, 0.3157], ["O", 0.41, 0.4561, 0.7141], ["O", 0.4797, 0.3807, 0.387], ["O", 0.8367, 0.7357, 0.4039], ["O", 0.8162, 0.9584, 0.2822], ["O", 0.7824, 0.141, 0.6274], ["O", 0.2119, 0.446, 0.4976], ["O", 0.846, 0.9247, 0.8404], ["O", 0.5228, 0.3838, 0.6078], ["Nb", 0.8469, 0.5825, 0.436], ["O", 0.703, 0.1284, 0.7462], ["Nb", 0.7577, 0.1656, 0.4419], ["O", 0.1987, 0.8641, 0.5678], ["O", 0.4913, 0.0254, 0.6698], ["O", 0.5636, 0.3632, 0.2895], ["O", 0.7687, 0.6227, 0.8369], ["Nb", 0.8499, 0.0694, 0.5574], ["O", 0.7263, 0.3835, 0.7839], ["O", 0.1387, 0.5589, 0.3462], ["O", 0.7452, 0.4639, 0.3767], ["O", 0.9703, 0.9895, 0.3855], ["O", 0.0675, 0.5011, 0.5854], ["O", 0.9804, 0.0471, 0.6381], ["O", 0.3587, 0.481, 0.2854], ["O", 0.6656, 0.252, 0.4345], ["Nb", 0.289, 0.0708, 0.7458], ["O", 0.9836, 0.8034, 0.6174], ["Zr", 0.3297, 0.8051, 0.6843], ["Nb", 0.5552, 0.7654, 0.4351], ["O", 0.8412, 0.7296, 0.7017], ["O", 0.6746, 0.2872, 0.6659], ["O", 0.2443, 0.1132, 0.8173], ["O", 0.965, 0.2622, 0.5648], ["O", 0.1877, 0.6803, 0.4987], ["Zr", 0.0929, 0.4296, 0.7243], ["O", 0.4811, 0.5974, 0.3896], ["Zr", 0.1313, 0.0069, 0.5846], ["Nb", 0.0102, 0.0901, 0.7164], ["O", 0.8035, 0.9405, 0.7152], ["Zr", 0.8173, 0.7884, 0.7847], ["O", 0.9885, 0.8252, 0.2998], ["Zr", 0.3337, 0.3225, 0.6467], ["Zr", 0.0686, 0.6947, 0.3119], ["O", 0.3793, 0.7644, 0.4151], ["O", 0.4396, 0.2174, 0.698], ["Zr", 0.664, 0.9935, 0.6835], ["O", 0.602, 0.9914, 0.4114], ["O", 0.1619, 0.3649, 0.6603], ["Nb", 0.6791, 0.4813, 0.5627], ["O", 0.6812, 0.499, 0.4857], ["Zr", 0.372, 0.4305, 0.4435], ["O", 0.8502, 0.5353, 0.5963], ["O", 0.7223, 0.0911, 0.5156], ["O", 0.1473, 0.0188, 0.4941], ["O", 0.9072, 0.5222, 0.8907], ["O", 0.2071, 0.4167, 0.3961], ["O", 0.4766, 0.9178, 0.3119], ["Zr", 0.9224, 0.8958, 0.4657], ["Nb", 0.1813, 0.4344, 0.3073], ["O", 0.6974, 0.9054, 0.6005], ["O", 0.8358, 0.1236, 0.3749], ["Nb", 0.1637, 0.3989, 0.5737], ["O", 0.331, 0.1463, 0.6008], ["Zr", 0.5281, 0.5085, 0.3211], ["O", 0.8946, 0.566, 0.2718], ["O", 0.6673, 0.1881, 0.3206], ["O", 0.9725, 0.7028, 0.777], ["O", 0.6888, 0.6577, 0.5767], ["O", 0.4892, 0.6009, 0.4921], ["O", 0.6722, 0.3001, 0.5636], ["O", 0.9144, 0.934, 0.5531], ["O", 0.9548, 0.3227, 0.4345], ["O", 0.2201, 0.2043, 0.4132], ["Nb", 0.597, 0.2853, 0.3528], ["O", 0.5002, 0.8329, 0.7222], ["Nb", 0.391, 0.922, 0.3797], ["O", 0.2376, 0.8791, 0.7452], ["O", 0.3498, 0.9741, 0.4604], ["O", 0.2213, 0.862, 0.3557], ["O", 0.2068, 0.7327, 0.252], ["O", 0.6083, 0.6907, 0.7796], ["O", 0.9434, 0.7368, 0.4994], ["O", 0.9421, 0.0993, 0.4792], ["O", 0.0268, 0.9495, 0.7545], ["Nb", 0.8939, 0.53, 0.812], ["O", 0.1126, 0.6898, 0.6704], ["H", 0.777, 0.6177, 0.2822], ["H", 0.8567, 0.476, 0.2568], ["H", 0.3035, 0.7883, 0.2575], ["H", 0.1444, 0.5637, 0.2341], ["H", 0.8416, 0.0033, 0.8513], ["H", 0.6773, 0.5722, 0.8506], ["H", 0.1509, 0.0727, 0.8289], ["H", 0.859, 0.5545, 0.914]]}, "definitions": "The barrier for holes is the channel's valence edge less the insulator's, and that for electrons is the insulator's conduction edge less the channel's. By our own rule, the glass's valence edge passes over one filled level for every 20 anions, which in oxides usually puts it 0.2 to 0.7 eV under the highest, and with nitrogen can put it further. Its conduction edge passes over up to as many empty levels that are spread over fewer than ten atoms.", "run_times": ["r²SCAN and HSE06 on the channel in our DFT code, 2 runs (3 to 12 atoms): 24 to 45 s each on 16 vCPUs (AMD EPYC, Intel Xeon).", "melt, quench and vibrations of the glass with PET-MAD, 6 runs (104 atoms): 1,375 to 3,407 s each on 4 vCPUs (AMD EPYC).", "r²SCAN relaxation of the glass in our DFT code, 6 runs (104 atoms): 131 to 710 s each on 16 vCPUs (AMD EPYC, Intel Xeon).", "levels of the glass in our DFT code, once with HSE06 and twice with dielectric-dependent PBE0, 6 runs (104 atoms): 234 to 483 s each on 16 vCPUs (AMD EPYC, Intel Xeon).", "melt and quench of the film with PET-MAD, 16 runs (129 atoms): 1,500 to 3,827 s each on 4 vCPUs (AMD EPYC, Intel Xeon).", "relaxation of the sheet on the film with PET-MAD and D3, 16 runs (165 atoms): 243 to 749 s each on 4 vCPUs (AMD EPYC, Intel Xeon).", "r²SCAN+rVV10 relaxation of the stack in our DFT code, 16 runs (165 atoms): 70 to 288 s each on 16 vCPUs (AMD EPYC, Intel Xeon)."]}